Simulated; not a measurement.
{"series": "dissociative adsorption, as the cover of the other sites changes (reaction: H₂Se(g) → SeH* + H*; crystal: Si; face: (001)-2×1; at the two atoms of one dimer (bare Si and bare Si))", "what_changes": "the cover of the other sites", "about": "These values are gathered from the members' own records, and the series may have further members that aren't given here. A pair of members is compared in the methods that have both. The methods disagree on it if two put it in opposite orders, each by more than any stated margin, and it's otherwise too close to tell if one is within that margin. Signs are counted likewise. A percentage is null where the mean size is within the margin. Agreement between methods doesn't show that they're right.", "quantities": [{"quantity": "the adsorption energy, in eV", "methods_and_checks": ["Plane-wave PAW DFT on slabs in the DFT code, with no zero-point terms. A learned potential proposed the structures, r²SCAN+rVV10 converged them, and any other method is a single point on those. This sort of step missed our check against measurements. Against 3 measured activation energies of hydrides' and HCl's sticking on Si(001) and Ge(001), with zero-point terms added and the lowest of our mechanisms for each, r²SCAN+rVV10 was off by 0.33 eV on average (98% of their mean size), and too low in each. On the same structures the error was 0.26 eV (77%) in HSE06-D3(BJ), 0.21 eV (62%) in rev-vdW-DF2, 0.19 eV (57%) in RPBE. An apparent activation energy of sticking is only a rough measure of the saddle's energy from the gas. RPBE has no dispersion term, so can put a state that dispersion binds, as it does a large adsorbed molecule, far too high. The methods' agreement is therefore also counted without it. A value “on a cluster” is a hybrid's on the slab, corrected to the named method on a cluster that is cut from it, and so isn't independent of that hybrid's."], "members": [{"member": "Cl", "r²SCAN+rVV10": -1.21, "CCSD(T) on a cluster": -1.19, "HSE06-D3(BJ)": -1.36, "rev-vdW-DF2": -1.18, "RPBE": -0.62, "ωB97M-V on a cluster": -1.27}, {"member": "H", "r²SCAN+rVV10": -0.79, "CCSD(T) on a cluster": -0.74, "HSE06-D3(BJ)": -0.92, "rev-vdW-DF2": -0.75, "RPBE": -0.34, "ωB97M-V on a cluster": -0.85}], "agreement": {"margin": 0.03, "all methods but CCSD(T) on a cluster and RPBE and ωB97M-V on a cluster": {"on_each_member's_sign": {"agree": 2, "disagree": 0}, "on_each_pair's_order": {"agree": 1, "disagree": 0}}, "all methods": {"on_each_member's_sign": {"agree": 2, "disagree": 0}, "on_each_pair's_order": {"agree": 1, "disagree": 0}}, "HSE06-D3(BJ) against r²SCAN+rVV10": {"on_each_member's_sign": {"agree": 2, "disagree": 0}, "on_each_pair's_order": {"agree": 1, "disagree": 0}, "mean_difference": -0.14, "mean_absolute_difference_as_percent_of_the_mean_size": 14.0, "mean_absolute_difference_in_changes_between_members_as_percent_of_their_mean_size": 4.8}, "rev-vdW-DF2 against r²SCAN+rVV10": {"on_each_member's_sign": {"agree": 2, "disagree": 0}, "on_each_pair's_order": {"agree": 1, "disagree": 0}, "mean_difference": 0.035, "mean_absolute_difference_as_percent_of_the_mean_size": 3.5, "mean_absolute_difference_in_changes_between_members_as_percent_of_their_mean_size": 2.4}, "CCSD(T) on a cluster against r²SCAN+rVV10": {"on_each_member's_sign": {"agree": 2, "disagree": 0}, "on_each_pair's_order": {"agree": 1, "disagree": 0}, "mean_difference": 0.035, "mean_absolute_difference_as_percent_of_the_mean_size": 3.5, "mean_absolute_difference_in_changes_between_members_as_percent_of_their_mean_size": 7.1}, "RPBE against r²SCAN+rVV10": {"on_each_member's_sign": {"agree": 2, "disagree": 0}, "on_each_pair's_order": {"agree": 1, "disagree": 0}, "mean_difference": 0.52, "mean_absolute_difference_as_percent_of_the_mean_size": 52.0, "mean_absolute_difference_in_changes_between_members_as_percent_of_their_mean_size": 33.3}, "ωB97M-V on a cluster against r²SCAN+rVV10": {"on_each_member's_sign": {"agree": 2, "disagree": 0}, "on_each_pair's_order": {"agree": 1, "disagree": 0}, "mean_difference": -0.06, "mean_absolute_difference_as_percent_of_the_mean_size": 6.0, "mean_absolute_difference_in_changes_between_members_as_percent_of_their_mean_size": 0.0}}}, {"quantity": "the reaction energy, in eV", "methods_and_checks": [{"for": ["Cl", "H"], "about": "Plane-wave PAW DFT on slabs in the DFT code, with no zero-point terms. A learned potential proposed the structures, r²SCAN+rVV10 converged them, and any other method is a single point on those. This sort of step missed our check against measurements. Against 3 measured activation energies of hydrides' and HCl's sticking on Si(001) and Ge(001), with zero-point terms added and the lowest of our mechanisms for each, r²SCAN+rVV10 was off by 0.33 eV on average (98% of their mean size), and too low in each. On the same structures the error was 0.26 eV (77%) in HSE06-D3(BJ), 0.21 eV (62%) in rev-vdW-DF2, 0.19 eV (57%) in RPBE. An apparent activation energy of sticking is only a rough measure of the saddle's energy from the gas. RPBE has no dispersion term, so can put a state that dispersion binds, as it does a large adsorbed molecule, far too high. The methods' agreement is therefore also counted without it. A value “on a cluster” is a hybrid's on the slab, corrected to the named method on a cluster that is cut from it, and so isn't independent of that hybrid's."}, {"for": ["none"], "about": "Plane-wave PAW DFT on slabs in the DFT code, with no zero-point terms. A learned potential proposed the structures, r²SCAN+rVV10 converged them, and any other method is a single point on those. This sort of step missed our check against measurements. Against 3 measured activation energies of hydrides' and HCl's sticking on Si(001) and Ge(001), with zero-point terms added and the lowest of our mechanisms for each, r²SCAN+rVV10 was off by 0.33 eV on average (98% of their mean size), and too low in each. On the same structures the error was 0.26 eV (77%) in HSE06-D3(BJ), 0.21 eV (62%) in rev-vdW-DF2, 0.19 eV (57%) in RPBE. An apparent activation energy of sticking is only a rough measure of the saddle's energy from the gas. RPBE has no dispersion term, so can put a state that dispersion binds, as it does a large adsorbed molecule, far too high. The methods' agreement is therefore also counted without it."}], "members": [{"member": "Cl", "r²SCAN+rVV10": -2.92, "CCSD(T) on a cluster": -2.92, "HSE06-D3(BJ)": -2.98, "rev-vdW-DF2": -2.67, "RPBE": -2.15, "ωB97M-V on a cluster": -2.99}, {"member": "H", "r²SCAN+rVV10": -2.89, "CCSD(T) on a cluster": -2.88, "HSE06-D3(BJ)": -2.94, "rev-vdW-DF2": -2.65, "RPBE": -2.27, "ωB97M-V on a cluster": -2.96}, {"member": "none", "note": "Its own record lists a doubt.", "r²SCAN+rVV10": -2.76, "HSE06-D3(BJ)": -2.78, "rev-vdW-DF2": -2.51, "RPBE": -2.11}], "agreement": {"margin": 0.03, "all methods but CCSD(T) on a cluster and RPBE and ωB97M-V on a cluster": {"on_each_member's_sign": {"agree": 3, "disagree": 0}, "on_each_pair's_order": {"agree": 2, "disagree": 0, "too_close_to_tell": 1}}, "all methods": {"on_each_member's_sign": {"agree": 3, "disagree": 0}, "on_each_pair's_order": {"agree": 2, "disagree": 1}}, "HSE06-D3(BJ) against r²SCAN+rVV10": {"on_each_member's_sign": {"agree": 3, "disagree": 0}, "on_each_pair's_order": {"agree": 2, "disagree": 0, "too_close_to_tell": 1}, "mean_difference": -0.0433, "mean_absolute_difference_as_percent_of_the_mean_size": 1.5, "mean_absolute_difference_in_changes_between_members_as_percent_of_their_mean_size": 25.0}, "rev-vdW-DF2 against r²SCAN+rVV10": {"on_each_member's_sign": {"agree": 3, "disagree": 0}, "on_each_pair's_order": {"agree": 2, "disagree": 0, "too_close_to_tell": 1}, "mean_difference": 0.247, "mean_absolute_difference_as_percent_of_the_mean_size": 8.6, "mean_absolute_difference_in_changes_between_members_as_percent_of_their_mean_size": 6.2}, "RPBE against r²SCAN+rVV10": {"on_each_member's_sign": {"agree": 3, "disagree": 0}, "on_each_pair's_order": {"agree": 2, "disagree": 0, "too_close_to_tell": 1}, "mean_difference": 0.68, "mean_absolute_difference_as_percent_of_the_mean_size": 23.8, "mean_absolute_difference_in_changes_between_members_as_percent_of_their_mean_size": 93.7}, "CCSD(T) on a cluster against r²SCAN+rVV10": {"on_each_member's_sign": {"agree": 2, "disagree": 0}, "on_each_pair's_order": {"agree": 0, "disagree": 0, "too_close_to_tell": 1}, "mean_difference": 0.005, "mean_absolute_difference_as_percent_of_the_mean_size": 0.2, "mean_absolute_difference_in_changes_between_members_as_percent_of_their_mean_size": null}, "ωB97M-V on a cluster against r²SCAN+rVV10": {"on_each_member's_sign": {"agree": 2, "disagree": 0}, "on_each_pair's_order": {"agree": 0, "disagree": 0, "too_close_to_tell": 1}, "mean_difference": -0.07, "mean_absolute_difference_as_percent_of_the_mean_size": 2.4, "mean_absolute_difference_in_changes_between_members_as_percent_of_their_mean_size": null}}}]}